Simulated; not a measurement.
{"formula": "Y5Ge2Sb", "space_group": "I4/mcm", "property": "electric field gradients and quadrupole couplings", "method": {"name": "r²SCAN", "program": "dft", "known_error": "In our tests on 74 crystals, none a known magnet or with a U, 83 quadrupole couplings lay typically 10% from the measured ones, but small ones can be far off, and in four salts with nearly degenerate d orbitals Fe's Mössbauer splittings were mostly 1.6 to 3 times too large."}, "notes": ["The gradients are for atoms at rest. Vzz is the tensor's principal value of largest size. A coupling is the size of eQVzz/h, for the isotope's tabulated quadrupole moment Q (Stone, IAEA, INDC(NDS)-0833, 2021). A site's number counts its element's sites in the structure's order.", "Spin–orbit coupling is left out, which can move the gradients at and beside Sb. In our tests it moved some heavy elements' by next to nothing, and Bi's in Bi₂Se₃ by over half.", "The gradients are those of the magnetic state, whose order, uneven filling of the orbitals or slight distortion can give a site a gradient or an asymmetry that the structure's symmetry forbids. Where it makes a site's atoms differ, the largest is given. An NQR line leaves out the hyperfine field of that order, which would split it.", "The remaining notes are on the crystal's structure and ground state.", "r²SCAN can give a metal moments that are too large, or that the real one lacks, and can choose the wrong order."], "caution": "Some of these results are doubtful; see the notes after them.", "structure": {"cell": {"a": 7.865, "c": 13.567}, "sites": [["Y", "4c", 0, 0, 0], ["Y", "16l", 0.1562, 0.6562, 0.1413], ["Ge", "8h", 0.3506, 0.8506, 0], ["Sb", "4a", 0, 0, 0.25]], "relaxed_in": "r²SCAN", "starting_structure": "a calculated one from the Alexandria database"}, "values": {"sites": {"Y1": {"Vzz_1e21_V_per_m2": 12.7, "asymmetry": 0.0}, "Y2": {"Vzz_1e21_V_per_m2": -4.92, "asymmetry": 0.49}, "Ge": {"Vzz_1e21_V_per_m2": -3.44, "asymmetry": 0.73, "isotope": "73Ge", "quadrupole_coupling_size_MHz": 16.3, "highest_NQR_line_MHz": 2.6}, "Sb": {"Vzz_1e21_V_per_m2": 1.5, "asymmetry": 0.0, "Vzz_axis": "along c (towards a neighbouring Y)", "isotope": "121Sb", "quadrupole_coupling_size_MHz": 19.7, "highest_NQR_line_MHz": 5.91}}}, "ground_state": {"method": "r²SCAN", "program": "dft", "energy_above_hull_meV_per_atom": 45, "magnetic_order": "ferromagnetic"}, "notes_on_the_results": {"notes": ["By Löwdin's projections, Sb's p orbital along the axis of Vzz holds 1.30 electrons, and the two across it 1.31 each on average. These counts move charge from anions to cations, so they compare only between sites with like neighbours, and to about 0.03 electron. In our tests an imbalance of under 0.2 electron followed the gradient poorly.", "At Y1, Y2 and Ge, a coarser mesh of k-points may change the gradient by up to a quarter, or by 0.04 × 10²¹ V/m² where it is small."]}, "run_times": {"this_property": ["r²SCAN single point with electric field gradients, 2 runs (16 atoms, spin-polarised): 46 s (245 k-points) and 66 s (432 k-points) on 16 vCPUs (AMD EPYC).", "r²SCAN single point (16 atoms, 245 k-points, spin-polarised): 37 s on 16 vCPUs (AMD EPYC).", "Together these used 40 vCPU-minutes."]}}